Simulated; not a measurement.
{"formula": "ZnSiP2", "space_group": "I-42d", "property": "relaxed structure and ground state", "method": {"name": "PBE", "program": "dft", "in_general": "The crystal is relaxed with density functional theory in a plane-wave PAW code, using PBE, a GGA functional, with spin. DFT starts from a learned potential's guess (PET-MAD or PET-OMat) where that lies near the starting structure, and from the starting structure too where the guess goes far. A few collinear magnetic orders are tried wherever a moment survives, and the relaxation keeps the starting symmetry unless such an order lowers it. All this is at 0 K, for perfectly ordered crystals, without zero-point energy, spin–orbit coupling, a Hubbard U or long-range dispersion forces."}, "structure": {"cell": {"a": 5.419, "c": 10.538}, "sites": [["Zn", "4a", 0, 0, 0], ["Si", "4b", 0, 0, 0.5], ["P", "8d", 0.2672, 0.25, 0.125]], "relaxed_in": "PBE", "starting_structure": "a calculated one from the Open Quantum Materials Database", "before_relaxation": {"space_group": "I-42d", "cell": {"a": 5.412, "c": 10.493}, "sites": [["Zn", "4a", 0, 0, 0], ["Si", "4b", 0, 0, 0.5], ["P", "8d", 0.2675, 0.25, 0.125]]}}, "values": {"volume_Å3_per_atom": 19.34, "density_g_per_cm3": 3.34, "formation_energy_eV_per_atom": -0.337, "band_gap_eV": 1.35, "least_direct_gap_eV": 1.35, "magnetic_order": "none"}, "notes_on_the_results": {"notes": ["Relaxed ZnSiP₂: space group I-42d, 8 atoms in the primitive cell, 19.34 Å³ per atom, 3.34 g/cm³", "Neighbours: Zn has 4 P at 2.38 Å [ZnP₄ tetrahedron]. Si has 4 P at 2.27 Å [SiP₄ tetrahedron]. P has 2 Si at 2.27 Å and 2 Zn at 2.38 Å. The shortest Zn–Zn distance is 3.78 Å, Zn–Si 3.78 Å and Si–Si 3.78 Å.", "Formation energy: −0.337 eV per atom, from hcp Zn (space group P6_3/mmc), Si (space group Fd-3m) and black P (space group Cmce; measured enthalpies start from red P or else from white P, which lies higher).", "Magnetism: no moments survive from a start with parallel spins.", "Band gap (PBE): 1.35 eV, direct, at Γ."]}, "run_times": {"this_calculation": ["PBE single point, 2 runs (8 atoms): 4 s (75 k-points, spin-polarised) and 4 s (245 k-points) on 4 vCPUs (AMD EPYC).", "PBE relaxation (8 atoms, 75 k-points, 5 steps): 6 s on 4 vCPUs (AMD EPYC).", "PBE single point with band energies, 2 runs (8 atoms, 75 k-points): 4 s (bands at 11 k-points) and 6 s (bands at 61 k-points) on 4 vCPUs (AMD EPYC).", "Together these used 96 vCPU-seconds."]}}